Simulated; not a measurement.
{"formula": "Rb2SiF6", "space_group": "Fm-3m", "property": "quasiparticle band gap", "method": {"name": "G₀W₀ from r²SCAN, without phonons or spin–orbit coupling, but for the values that name the coupling", "program": "dft", "known_error": "In our tests on 11 crystals to which it gave over 7 eV, G₀W₀ from r²SCAN missed the measured band gap by 0.45 eV on average and by up to 0.9, and was too wide in all five oxides and too narrow in three of four fluorides."}, "notes": ["For the gap with spin–orbit coupling, each band edge is moved as the coupling moves it in r²SCAN.", "Excitons absorb light below this gap: in our calculations on halides by 0.1 eV in a network with a narrow gap, as in PbI₂, and by 0.5 to 2.3 eV where the gap is wide or the complexes are separate, as in NaCl, LiF and Cs₂TiBr₆.", "The DFT code gives the quasiparticle levels, and our own scripts extrapolate them in plane waves and k-points and interpolate them onto a denser mesh of k-points."], "caution": "Some of these results are doubtful; see the notes after them.", "values": {"band_gap_eV": 12.51, "gap_type": "direct, or nearly so", "valence_top_at": "Γ", "conduction_bottom_at": "Γ", "least_direct_gap_eV": 12.51, "numerical_error_eV": 0.17, "quasiparticle_weight_at_valence_top": 0.83, "quasiparticle_weight_at_conduction_bottom": 0.91, "gap_between_the_same_states_in_r²SCAN_eV": 8.28, "gap_between_the_same_states_with_bare_exchange_eV": 19.5, "band_gap_with_spin_orbit_eV": 12.5, "least_direct_gap_with_spin_orbit_eV": 12.5}, "structure": {"cell": {"a": 8.406}, "sites": [["Rb", "8c", 0.25, 0.25, 0.25], ["Si", "4a", 0, 0, 0], ["F", "24e", 0.202, 0, 0]], "relaxed_in": "r²SCAN", "starting_structure": "a calculated one from the Materials Project"}, "ground_state": {"method": "r²SCAN", "program": "dft", "energy_above_hull_meV_per_atom": 0, "band_gap_eV": 8.28, "magnetic_order": "none"}, "notes_on_the_results": {"notes": ["Those differ slightly, which adds to the error of any difference between the runs, and can by itself fail a check.", "Other k-points, in another valley or along a flat band, lie so near an edge in energy that whether the gap is direct is too close to tell. Taken at face value, the valence band is 0.01 eV lower at X than at Γ.", "On 64 k-points, with the screening and the empty bands cut off at 100 eV, G₀W₀'s gap is an unconverged 11.67 eV. Extrapolating the mesh, from 16 and 64 points, changes that by −0.01 eV. Extrapolating the basis, by runs with harder PAW files and cutoffs of up to 260 eV on a coarser mesh, and by a remainder that is fitted to higher cutoffs in small cells, changes it by +0.85 eV. The numerical error is about ±0.17 eV, mostly from the basis.", "Leaving out phonons usually makes so wide a gap wider than the real one, but G₀W₀ itself can fall short here, and the two errors then partly cancel: against measured gaps with the phonons' narrowing removed, G₀W₀ from r²SCAN was 0.3 eV too narrow in MgO and 0.9 in LiF.", "Spin–orbit coupling changes r²SCAN's gap by under 0.02 eV."]}, "run_times": {"this_property": ["G₀W₀@r²SCAN quasiparticle energies with their ground state, 3 runs (9 atoms, 369 bands, 100 eV screening cutoff): from 8 s (4 k-points) to 19 s (4×4×4 k-mesh) on 4 vCPUs (AMD EPYC), summing to 38 s.", "G₀W₀@r²SCAN quasiparticle energies with their ground state, 3 runs (9 atoms, 4 k-points): from 34 s (395 bands, 105 eV screening cutoff) to 3.2 min (1,446 bands, 260 eV screening cutoff) on 4 vCPUs (AMD EPYC), summing to 5.0 min.", "r²SCAN single point with band energies (9 atoms, 4×4×4 k-mesh, bands at 4 k-points): 7 s on 4 vCPUs (AMD EPYC).", "r²SCAN+SOC single point with band energies (9 atoms, 4×4×4 k-mesh, with a search for the band edges over many further k-points): 6 s on 16 vCPUs (AMD EPYC).", "Together these used 25 vCPU-minutes."]}}